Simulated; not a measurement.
{"formula": "LiTlIrF6", "space_group": "C2/c", "property": "altermagnetism and spin splitting", "method": {"name": "r²SCAN", "program": "dft", "known_error": "Its classing of a given order agreed with a second analysis for all 137 antiferromagnets in our tests, so it is as sure as the calculated order and structure."}, "notes": ["These values belong to the calculated collinear order, which may well not be the real one, and another order would have others.", "In the calculated order, spins are opposed in half of the Ir–Ir pairs at 5.22 Å and in all at 5.34 Å. The real crystal's pattern can be another.", "The values leave out spin–orbit coupling.", "The remaining notes are on the crystal's structure and ground state.", "With spin–orbit coupling a gap in r²SCAN is usually too narrow, so it needn't be nearer the real one than the gap without.", "The magnetic orders were compared without spin–orbit coupling, which is strong on Ir, and can change which is lowest.", "r²SCAN can choose the wrong magnetic order, or give one to a crystal that really has none."], "caution": "The crystal's structure or ground state is in some doubt; see the notes after the results.", "structure": {"cell": {"a": 5.338, "b": 8.963, "c": 12.263, "beta": 90.86}, "sites": [["Li", "4e", 0, 0.3179, 0.25], ["Tl", "4a", 0, 0, 0], ["Ir", "4e", 0, 0.6599, 0.25], ["F", "8f", 0.1397, 0.4985, 0.3365], ["F", "8f", 0.1723, 0.195, 0.8395], ["F", "8f", 0.1915, 0.1702, 0.3378]], "relaxed_in": "r²SCAN", "starting_structure": "a calculated one from the Alexandria database"}, "values": {"is_altermagnet": false, "largest_spin_moment_within_a_sphere_μB": 0.5}, "ground_state": {"method": "r²SCAN", "program": "dft", "energy_above_hull_meV_per_atom": 32, "magnetic_order": "antiferromagnetic", "kind_of_order_is_decided_in_this_method": false}, "notes_on_the_results": {"notes": ["It isn't an altermagnet, since a translation takes one spin's atoms to the other's, which makes the two spins' bands the same at every k-point. None of the orders that were searched is one.", "The remaining notes are on the crystal's structure and ground state.", "The crystal's relaxation began in space group P-31c with 18 atoms in the primitive cell, and didn't keep that symmetry.", "The magnetic order is undecided, since the lowest states are too close to rank with confidence.", "The ground state's band edges weren't searched for again with spin–orbit coupling, so its gap with that may be too wide.", "Without a U, the gap in r²SCAN of a compound with moments on an open d shell can be several times too narrow."]}}